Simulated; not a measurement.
{"formula": "Ti2Mn2Ir2GaGe", "space_group": "P-4m2", "property": "altermagnetism and spin splitting", "method": {"name": "r²SCAN", "program": "The DFT code and BoltzTraP2 26.3.1", "known_error": "Its classing of a given order agreed with a second analysis for all 137 antiferromagnets in our tests, and r²SCAN overstated the largest splitting by 40% in the one metal that we set against photoemission (Yang et al., arXiv:2405.12575)."}, "notes": ["The remaining notes are on the crystal's structure and ground state.", "r²SCAN can give a metal moments that are too large, or that the real one lacks, and can choose the wrong order."], "structure": {"cell": {"a": 4.163, "c": 6.631}, "sites": [["Ti", "1a", 0, 0, 0], ["Ti", "1c", 0.5, 0.5, 0.5], ["Mn", "2g", 0, 0.5, 0.251], ["Ir", "2g", 0, 0.5, 0.7487], ["Ga", "1b", 0.5, 0.5, 0], ["Ge", "1d", 0, 0, 0.5]], "relaxed_in": "r²SCAN", "starting_structure": "a calculated one from the Open Quantum Materials Database"}, "values": {"is_altermagnet": true, "largest_spin_moment_within_a_sphere_μB": 3.56, "wave_type": "d", "mean_splitting_in_the_top_1_eV_of_filled_states_eV": 0.053, "mean_splitting_in_the_bottom_1_eV_of_empty_states_eV": 0.032, "largest_splitting_in_those_filled_states_eV": 0.221, "largest_spin_polarisation_of_a_current_percent": 7, "is_clearly_below_other_sorts_of_order": null, "best_other_order_less_best_altermagnet_meV_per_magnetic_atom": 6.2}, "ground_state": {"method": "r²SCAN", "program": "dft", "energy_above_hull_meV_per_atom": 120, "magnetic_order": "antiferromagnetic"}, "notes_on_the_results": {"notes": ["In the calculated order, spins are parallel out to 4.16 Å, and opposed in all of the Mn–Mn pairs at 4.42 Å and in all at 4.44 Å. The real crystal's pattern can be another.", "It is an altermagnet, of d-wave type. No translation or inversion takes one spin's atoms to the other's, but a fourfold rotoinversion does. So the two spins' bands are split, with a sign that changes across two surfaces through Γ. Of the orders that were searched, the best that isn't an altermagnet lies 6.2 meV per Mn higher. An order that alternates from cell to cell is no altermagnet. For each of the 5 distinct ways to double the cell, the one that is most like this order was also run, with no atom moved from this order's own relaxed structure. The lowest of those, which alternates across the (110) planes, lies 46 meV per Mn higher. The energy that is given for the best other order counts the lowest of the doubled cells too.", "The splittings leave out spin–orbit coupling, and are between each band and the same band of the other spin at its k-point. A mean splitting is over a mesh of 1,009 k-points that is skewed to keep off the planes where symmetry allows no splitting. The largest splitting found in the top 1 eV of the filled states is 0.22 eV, between −1.03 and −0.81 eV from the Fermi level, at a point near k = (0.5, 0.02, 0.29). Bands are paired in order of energy, which understates a splitting where they cross. By BoltzTraP2, at 300 K and with one relaxation time for both spins, a current is polarised by up to 7%, one way along [0 1 0] and the other way along [1 0 0]. Here k is in the reciprocal axes of the conventional cell."]}, "run_times": {"this_property": ["r²SCAN single point with band energies (8 atoms, 720 k-points, bands at 504 k-points, spin-polarised): 35 s on 16 vCPUs (AMD EPYC).", "BoltzTraP2, band interpolation and Boltzmann transport for one spin (8 atoms, 6 bands, 288 irreducible k-points): 3 s on 16 vCPUs (AMD EPYC).", "r²SCAN single point (8 atoms, 512 k-points, spin-polarised): 43 s on 4 vCPUs (AMD EPYC).", "r²SCAN single point, 5 runs (16 atoms, 256 k-points, spin-polarised): 22 to 48 s each on 16 vCPUs (AMD EPYC), summing to 2.9 min.", "Together these used 60 vCPU-minutes."]}}